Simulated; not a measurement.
{"formula": "K2Zr(BO3)2", "space_group": "R-3m", "property": "Seebeck coefficient against doping and temperature", "of": {"carriers": "electrons"}, "method": {"name": "Boltzmann equation at a constant relaxation time, on r²SCAN's bands with spin–orbit coupling", "program": "The DFT code and BoltzTraP2 26.3.1", "known_error": "In our only tests with gaps over 1 eV in r²SCAN, on three oxides and TiCoSb, whose gaps reach 2.2 eV, it fell short of all 14 measured coefficients, typically by a third."}, "notes": ["BoltzTraP2 interpolated the bands from 76 k-points that symmetry leaves distinct, and misses further points near the edges by about 1 meV.", "Each mass is that of one parabolic band with as many electrons and the same conductivity or Seebeck coefficient.", "The values without an axis are for grains of all orientations side by side.", "While one sign of carrier conducts, the coefficient depends on how the relaxation time changes with energy, and not on its length. The second set of values has scattering in proportion to the density of states, which in doped crystals missed measurements by more, nearly always falling short, and sometimes had the wrong sign.", "The highest power factor is sought among the dopings of 10¹⁷ to 10²¹ per cm³ that give the coefficient the carriers' own sign, and leave the Fermi level within 0.5 eV of the gap.", "Doping only moves the Fermi level in the static crystal's bands, which is crude at 10²¹ per cm³. Phonon drag and polarons are left out, and whether the crystal can be so doped or so heated isn't calculated.", "The remaining notes are on the crystal's structure and ground state.", "The gap in r²SCAN is typically 20 to 30% too narrow, by our tests."], "values": {"net_doping_per_cm3": [1e+18, 1e+19, 1e+20, 1e+21], "seebeck_coefficient_microvolt_per_K": {"300 K": [-512, -316, -139, -39], "600 K": [-607, -409, -219, -75], "900 K": [-663, -465, -272, -106]}, "seebeck_coefficient_with_scattering_by_density_of_states_microvolt_per_K": {"300 K": [-458, -264, -96, -8], "600 K": [-547, -350, -162, -26], "900 K": [-599, -401, -208, -46]}, "seebeck_coefficient_by_axis_microvolt_per_K": {"a": {"300 K": [-514, -318, -141, -43], "600 K": [-610, -413, -223, -80], "900 K": [-669, -471, -277, -112]}, "c": {"300 K": [-507, -311, -133, -18], "600 K": [-592, -394, -202, -43], "900 K": [-639, -441, -246, -74]}}, "conductivity_over_relaxation_time_1e18_per_ohm_m_s": {"300 K": [0.024, 0.24, 2.3, 18], "600 K": [0.022, 0.22, 2.1, 17], "900 K": [0.02, 0.19, 1.9, 15]}, "conductivity_over_relaxation_time_by_axis_1e18_per_ohm_m_s": {"a": {"300 K": [0.029, 0.28, 2.8, 23], "600 K": [0.026, 0.26, 2.6, 22], "900 K": [0.024, 0.24, 2.4, 20]}, "c": {"300 K": [0.015, 0.15, 1.4, 8.1], "600 K": [0.013, 0.13, 1.2, 7.2], "900 K": [0.01, 0.1, 0.99, 6.3]}}, "fermi_level_above_the_conduction_band_bottom_eV": {"300 K": [-0.09, -0.03, 0.06, 0.26], "600 K": [-0.24, -0.12, 0.02, 0.25], "900 K": [-0.41, -0.23, -0.04, 0.22]}, "conductivity_mass_in_electron_masses": {"300 K": [1.2, 1.2, 1.2, 1.6], "600 K": [1.3, 1.3, 1.3, 1.7], "900 K": [1.4, 1.4, 1.5, 1.8]}, "seebeck_mass_in_electron_masses": {"300 K": [1.2, 1.2, 1.2, 1.3], "600 K": [1.2, 1.2, 1.2, 1.3], "900 K": [1.2, 1.2, 1.3, 1.3]}, "highest_power_factor_over_relaxation_time_1e10_W_per_m_K2_s": {"300 K": 4.5, "600 K": 12, "900 K": 19}, "doping_at_that_power_factor_per_cm3": {"300 K": 1e+20, "600 K": 3e+20, "900 K": 5e+20}, "seebeck_coefficient_at_that_power_factor_microvolt_per_K": {"300 K": -136, "600 K": -140, "900 K": -155}, "gap_of_these_bands_eV": 4.14}, "structure": {"cell": {"a": 5.297, "c": 17.456}, "sites": [["K", "6c", 0, 0, 0.21], ["Zr", "3a", 0, 0, 0], ["B", "6c", 0, 0, 0.404], ["O", "18h", 0.15, 0.85, 0.5955]], "relaxed_in": "r²SCAN", "starting_structure": "a measured one from the Crystallography Open Database"}, "ground_state": {"method": "r²SCAN", "program": "dft", "energy_above_hull_meV_per_atom": 0, "magnetic_order": "none"}, "notes_on_the_results": {"notes": ["The bands have a gap of 4.14 eV, against a gap of 4.14 eV without spin–orbit coupling.", "Within 0.3 eV of their bottom, the conduction bands have minima at Γ (one valley)."]}, "run_times": {"this_property": ["r²SCAN+SOC single point with band energies, 2 runs (11 atoms, 108 k-points): 7 s (bands at 32 k-points) and 17 s (bands at 64 k-points) on 16 vCPUs (AMD EPYC).", "BoltzTraP2, band interpolation and Boltzmann transport (11 atoms, 7 bands, 76 irreducible k-points): 5 s on 4 vCPUs (Intel Xeon).", "BoltzTraP2, band interpolation and search for valleys (11 atoms, 7 bands, 76 irreducible k-points): 2 s on 4 vCPUs (Intel Xeon).", "Together these used 6.9 vCPU-minutes."]}}